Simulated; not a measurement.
{"formula": "Ba2MgBi2", "space_group": "Cmc2_1", "property": "point defect", "of": {"defect": "Ba vacancy", "site": ["Ba", "4a", 0, 0.0325, 0]}, "method": {"name": "HSE06 supercell at one k-point, with the atoms held where r²SCAN+rVV10 left them after a search in PBEsol, and corrected for its size", "program": "VASP 6.6.1, with our DFT code for the band gap and the permittivities, and pydefect 0.10.1 for the correction"}, "notes": ["Charges from +4 to −2 were calculated, in a supercell of 50 atoms whose images lie 12.9 Å apart. There, at one mean-value k-point, away from Γ, VASP relaxed 30 defect structures with PBEsol, and then, with r²SCAN+rVV10, the best at each charge that the defect held. A relaxation stops, often at its first step in the second functional, once it is predicted to gain under 4 meV more in the first or 8 meV in the second, and that gain is counted. One that runs out of steps may have up to 50 meV left. The size correction (after Kumagai and Oba) uses a static permittivity of 16.1 to 16.4 by axis. Of two sites it is on the one that is lowest at a charge of −2, by 0.16 eV in PBEsol. Its other charges were started only there, and on another site its levels may differ.", "The remaining notes are on the crystal's structure and ground state.", "The ground state's two gaps alone don't show whether spin–orbit coupling has inverted the bands.", "Without spin–orbit coupling, the gap in r²SCAN+rVV10 of a compound of Pb, Bi or Po can be far wider than the real one, as it is in PbTe and Bi₂Te₃.", "With spin–orbit coupling a gap in r²SCAN+rVV10 is usually too narrow, unless the bands are inverted, so it needn't be nearer the real one than the gap without."], "caution": "Some of these results are doubtful; see the notes after them.", "values": {"host_band_gap_eV": 0.95, "stable_charges": [2, -2], "further_charges_may_be_stable": true, "transition_levels": [{"charges": "+2/-2", "above_valence_band_eV": 0.1, "below_conduction_band_eV": 0.86}]}, "structure": {"cell": {"a": 4.996, "b": 18.659, "c": 8.538}, "sites": [["Ba", "4a", 0, 0.0325, 0], ["Ba", "4a", 0, 0.205, 0.3254], ["Mg", "4a", 0, 0.4076, 0.148], ["Bi", "4a", 0, 0.1686, 0.7278], ["Bi", "4a", 0, 0.4372, 0.7929]], "relaxed_in": "r²SCAN+rVV10", "starting_structure": "a calculated one from the Open Quantum Materials Database"}, "ground_state": {"method": "r²SCAN+rVV10", "program": "our DFT code", "energy_above_hull_meV_per_atom": 0, "magnetic_order": "none"}, "notes_on_the_results": {"notes": ["VASP then ran HSE06 on six of the defect's structures and on the perfect cell, with the atoms held. Those are the states that were stable in r²SCAN or might become so, and the hybrid hasn't tested any other charge. The valence-band top is the perfect cell's highest level, moved by r²SCAN's step from its k-point to the true top, and the gap of 1.0 eV is HSE06's by our DFT code. These values leave out spin–orbit coupling, which narrows the ground state's gap by 0.42 eV.", "As the Fermi level rises through the gap, the defect's charge goes from +2 to −2. (+2/−2) lies 0.10 eV above the valence-band top and 0.86 eV below the conduction-band bottom. It takes more than one electron at once (negative U), and there the charge +1 lies 0.38 eV higher, 0 lies 0.02 eV higher and −1 lies 0.02 eV higher by a hydrogen-like estimate.", "Counting from the valence-band top, the study from r²SCAN+rVV10's energies, in the same gap, has (+2/−1) at 0.08 eV; (−1/−2) shallow, about 0.08 eV from the valence-band top by a hydrogen-like model.", "At a charge of −2, its 5 nearest Bi (at first 3.44 to 3.58 Å away) move by up to 0.2 Å inwards, and its 4 nearest Mg (at first 3.64 to 4.06 Å away) move about 0.2 Å inwards. At a charge of +2, one Bi atom nearby moves 2.9 Å, into the empty site, and then has 3 Bi at 3.14 to 3.64 Å and 2 Mg at 3.38 to 3.73 Å.", "In HSE06 some of the charge is in a band at a charge of −1, so that state is left out.", "At a charge of 0 or above, the vacancy's holes can bond the anions around it in many ways. So further starting structures brought those anions together, or moved one towards the empty site. The most promising new structures, if any, were also relaxed in r²SCAN+rVV10, and count where it finds them clearly lower. A still lower one isn't ruled out. That near the valence-band top, and at so high a charge, (+2/−2) may not lie in the gap at all, given the error of the correction for the cell's size.", "These further numbers aren't settled. A state at a charge of −1 isn't counted, since some of the charge is in a band. If it is counted, then by HSE06's own states, at +3, +2, +1, 0, −1 and −2, (+2/−1) lies 0.07 eV above the valence-band top, and (−1/−2) lies 0.18 eV above the valence-band top. The energy of so spread a hole depends on the cell. At its one k-point, the perfect crystal's highest filled level lies 0.20 eV below the valence-band top, and the hole gains up to 0.07 eV by exchange with itself.", "At a charge of +2 it has in effect become Bi on Ba's site beside a vacancy of Bi. No barrier to that change was calculated, so a plain vacancy may persist, with other levels. Only the nearest neighbours are listed, so longer bonds may be left out.", "A charge of −1 came out stable in r²SCAN, and here its energy is only an estimate, so the level that skips it may be false.", "Another form of this crystal is 3 meV per atom lower, so this one may be unstable to a distortion that this supercell can't hold."], "on_the_method": {"known_error": "This sort of defect wasn't checked systematically, but donors' levels deeper than 0.1 eV were 0.3 eV from measured ones on average, and anion vacancies' 0.5 eV."}}, "run_times": {"this_property": ["Our DFT code, r²SCAN single point, 2 runs (10 atoms): 17 s (24 k-points) and 34 s (144 k-points) on 4 vCPUs (AMD EPYC).", "Our DFT code, r²SCAN single point with band energies (10 atoms, 60 k-points, bands at 102 k-points): 25 s on 16 vCPUs (AMD EPYC).", "Our DFT code, r²SCAN single point with band energies (10 atoms, 60 k-points, bands at 11 k-points): 23 s on 4 vCPUs (AMD EPYC).", "Our DFT code, HSE06 single point with band energies (10 atoms, 48 k-points, bands at 2 k-points): 2.0 min on 32 vCPUs (AMD EPYC).", "Our DFT code, r²SCAN single point with band energies (10 atoms, 48 k-points, bands at 4 k-points): 14 s on 4 vCPUs (Intel Xeon).", "Our DFT code, r²SCAN DFPT Γ-point phonons, permittivity and Born charges with their ground state (10 atoms, 60 k-points, 540-point k-mesh for the density and further k-points of its own for the field's response): 3.2 min on 16 vCPUs (AMD EPYC).", "pydefect, finite-size charge corrections, 32 runs: 2 to 3 s each on 4 vCPUs, summing to 80 s.", "Its runs, timed or not, include those on the perfect crystal, and the semilocal search for the defect's structures."]}}